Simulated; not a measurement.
{"formula": "Sc8NSe4S3", "space_group": "R-3m", "property": "plasma frequency and Fermi velocity", "method": {"name": "r²SCAN", "program": "The DFT code and BoltzTraP2 26.3.1", "known_error": "In our tests on 28 metals, its plasma frequencies missed the measured ones by 13% in the median and were mostly too high, most of all in the magnets Fe and FeSn, at 1.7 and 2.6 times the measured."}, "notes": ["BoltzTraP2 interpolated the bands from 198 irreducible k-points. The sums over the Fermi surface are at 300 K, without spin–orbit coupling. The plasma frequency is Drude's, unscreened. All electrons are taken to have one mean free path λ, which isn't calculated. Correlations that make electrons heavier are left out."], "values": {"plasma_frequency_eV": 2.71, "rms_fermi_velocity_1e5_m_per_s": 3.35, "resistivity_times_mean_free_path_1e-16_ohm_m2": 25.1, "lowest_plasma_frequency_eV": 2.0, "highest_plasma_frequency_eV": 3.0, "resistivity_times_mean_free_path_along_best_axis_1e-16_ohm_m2": 21.0, "resistivity_times_mean_free_path_along_worst_axis_1e-16_ohm_m2": 40.6}, "structure": {"cell": {"a": 7.38, "c": 18.51}, "sites": [["Sc", "6c", 0, 0, 0.2593], ["Sc", "18h", 0.1511, 0.8489, 0.069], ["N", "3a", 0, 0, 0], ["Se", "3b", 0, 0, 0.5], ["Se", "9d", 0.5, 0, 0.5], ["S", "9e", 0.5, 0, 0]], "relaxed_in": "r²SCAN", "starting_structure": "a calculated one from the Alexandria database"}, "ground_state": {"method": "r²SCAN", "program": "dft", "energy_above_hull_meV_per_atom": 77, "magnetic_order": "none"}, "notes_on_the_results": {"notes": ["The plasma frequency is 3.00 eV in the ab plane and 2.00 along c, with a root mean square of 2.71. On their own k-mesh, these sums have 0.45 states per eV and atom at the Fermi level.", "The resistivity times λ is 21.0 × 10⁻¹⁶ Ω m² in the ab plane and 40.6 along c, with a harmonic mean of 25.1."]}, "run_times": {"this_property": ["r²SCAN single point with band energies, 5 runs (16 atoms, 196 k-points): from 11 s (bands at 40 k-points) to 58 s (bands at 198 k-points) on 16 vCPUs, summing to 3.1 min.", "BoltzTraP2, band interpolation and Boltzmann transport, 3 runs (16 atoms, 6 bands): from 2 s (40 irreducible k-points) to 2 s (198 irreducible k-points) on 4 vCPUs (AMD EPYC), summing to 6 s.", "Together these used 49 vCPU-minutes."]}}